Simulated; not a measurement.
{"formula": "Cs7NbIn3As5", "space_group": "P-1", "property": "orbital make-up of the electronic states", "method": {"name": "r²SCAN+rVV10, with Löwdin's projections of the states", "program": "our DFT code", "known_error": "In our tests on 61 crystals, our DFT code and VASP agreed within 0.05 eV on a centre and 1 point on a share nine times in ten, but another choice of orbitals often changes a share by 10 to 60% of itself, and typically moves a centre by 0.1 eV, or by 0.3 for an early metal's d and 0.7 for a metal's p."}, "notes": ["Our DFT code projects the states on free atoms' orbitals, made orthogonal by Löwdin's method, and our own script averages over energy, so counts and shares are approximate.", "A shell's centre is the mean energy of the middle 80% of its filled states, over all its element's atoms, and its marks are the means around their 10% and 90% points. Its count includes its share of the bonds, so a formally empty shell has one too.", "Energies are from the valence-band top, and states are counted down to −17 eV. A shell may have gaps between its marks, so its centre is a mean and needn't be a level. Weight in a distant band can pull a mark far out, and the centre too.", "The shares of the highest filled and the lowest empty state are means over any states that are degenerate with them. Those within 0.3 eV can differ, since a flatter band nearby can outweigh that state.", "The empty d shell of Cs isn't projected on, so the other atoms' shares take in part of that weight.", "These states are calculated without spin–orbit coupling, which would split Cs 5p and In 5p.", "The remaining notes are on the crystal's structure and ground state.", "The gap in r²SCAN+rVV10 is typically 20 to 30% too narrow, by our tests."], "caution": "Some of these results are doubtful; see the notes after them.", "values": {"filled_shells": {"Cs 5p": {"electrons_per_atom": 5.9, "centre_eV": -9.71, "lower_mark_eV": -10.3, "upper_mark_eV": -9.1}, "Nb 4d": {"electrons_per_atom": 4.2, "centre_eV": null, "lower_mark_eV": null, "upper_mark_eV": -0.7}, "In 5s": {"electrons_per_atom": 1.5, "centre_eV": -4.03, "lower_mark_eV": -7.3, "upper_mark_eV": -0.7}, "In 5p": {"electrons_per_atom": 1.9, "centre_eV": null, "lower_mark_eV": null, "upper_mark_eV": -0.2}, "As 4s": {"electrons_per_atom": 1.7, "centre_eV": -9.87, "lower_mark_eV": -11.0, "upper_mark_eV": -7.2}, "As 4p": {"electrons_per_atom": 4.1, "centre_eV": -1.69, "lower_mark_eV": -3.9, "upper_mark_eV": -0.5}}, "shares_within_0.3_eV_of_the_valence_band_top_percent": {"As 4p": 46, "In 5p": 25, "In 5s": 10, "Nb 4d": 9, "the rest": 10}, "shares_within_0.3_eV_of_the_conduction_band_bottom_percent": {"Nb 4d": 28, "As 4p": 15, "In 5p": 10, "In 5s": 3, "As 4s": 3, "the rest": 41}, "shares_of_the_highest_filled_state_percent": {"As 4p": 48, "In 5p": 23, "Nb 4d": 11, "In 5s": 9, "As 4s": 1, "the rest": 9}, "shares_of_the_lowest_empty_state_percent": {"Nb 4d": 27, "As 4p": 11, "In 5p": 8, "As 4s": 4, "In 5s": 3, "the rest": 47}}, "structure": {"cell": {"a": 8.802, "b": 9.618, "c": 14.737, "alpha": 85.31, "beta": 86.36, "gamma": 86.73}, "sites": [["Cs", "2i", 0.1755, 0.1376, 0.3581], ["Cs", "2i", 0.1923, 0.6838, 0.8743], ["Cs", "2i", 0.2425, 0.5114, 0.4669], ["Cs", "2i", 0.2537, 0.9934, 0.0262], ["Cs", "2i", 0.2679, 0.7529, 0.2531], ["Cs", "2i", 0.3047, 0.8376, 0.5983], ["Cs", "2i", 0.3047, 0.4228, 0.1128], ["Nb", "2i", 0.3553, 0.1061, 0.7716], ["In", "2i", 0.0693, 0.31, 0.8683], ["In", "2i", 0.0913, 0.2225, 0.6232], ["In", "2i", 0.3698, 0.4524, 0.7044], ["As", "2i", 0.0451, 0.4898, 0.7023], ["As", "2i", 0.0825, 0.0474, 0.7876], ["As", "2i", 0.3861, 0.2984, 0.876], ["As", "2i", 0.4102, 0.2058, 0.6092], ["As", "2i", 0.4859, 0.0993, 0.1919]], "relaxed_in": "r²SCAN+rVV10", "starting_structure": "a measured one from the Crystallography Open Database"}, "ground_state": {"method": "r²SCAN+rVV10", "program": "our DFT code", "energy_above_hull_meV_per_atom": 0, "magnetic_order": "none"}, "notes_on_the_results": {"notes": ["Part of Nb 4d lies far down, among the s bands, which pull its lower mark down to −7.0 eV, and can pull its centre too, which comes out at −2.12 eV, so neither is given as a value.", "Part of In 5p lies far down, among the s bands, which pull its lower mark down to −10.3 eV, and can pull its centre too, which comes out at −2.59 eV, so neither is given as a value.", "The highest energy at which Cs 5p holds most of the states is −8.94 eV, with no empty range between that and the next filled states.", "The rest of the states lies in shells that aren't named, such as most elements' outer s, or in no orbital, as between the atoms. At the conduction-band bottom it is so large that the named shells are a poor description. Most metals' empty p shells aren't projected on, so their neighbours' counts and shares take in part of that weight."]}, "run_times": {"this_property": ["Our DFT code, r²SCAN+rVV10 single point with density of states (32 atoms, 3×3×3 k-mesh, 168-point k-mesh for the density of states): 6.8 min on 16 vCPUs (AMD EPYC)."]}}